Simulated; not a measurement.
{"formula": "La(SO4)(OH)", "space_group": "P2_1/c", "property": "electric field gradients and quadrupole couplings", "method": {"name": "r²SCAN", "program": "dft", "known_error": "In our tests on 74 crystals, 83 quadrupole couplings of various elements lay typically 10% from the measured ones, and within 25% four times in five, though small ones can be far off."}, "notes": ["The gradients are for atoms at rest. Vzz is the tensor's principal value of largest size. A coupling is the size of eQVzz/h, for the isotope's tabulated quadrupole moment Q (Stone, IAEA, INDC(NDS)-0833, 2021). A site's number counts its element's sites in the structure's order.", "Our tests had no ²H. Where water or a CH₃, NH₃ or NH₄ group turns, a measured coupling is an average, and can be far smaller.", "The remaining notes are on the crystal's structure and ground state.", "The gap in r²SCAN is typically 20 to 30% too narrow, by our tests."], "caution": "Some of these results are doubtful; see the notes after them.", "structure": {"cell": {"a": 4.555, "b": 12.678, "c": 7.185, "beta": 111.21}, "sites": [["La", "4e", 0.1601, 0.0666, 0.3018], ["H", "4e", 0.2101, 0.6537, 0.968], ["S", "4e", 0.4004, 0.144, 0.8858], ["O", "4e", 0.1958, 0.0696, 0.9483], ["O", "4e", 0.225, 0.2424, 0.8151], ["O", "4e", 0.2364, 0.5865, 0.037], ["O", "4e", 0.3119, 0.665, 0.4427], ["O", "4e", 0.4677, 0.094, 0.7198]], "relaxed_in": "r²SCAN", "starting_structure": "a guess, made by putting other elements into another crystal's structure, and relaxing or resizing it with learned potentials"}, "values": {"sites": {"La": {"Vzz_1e21_V_per_m2": 6.57, "asymmetry": 0.92, "Vzz_axis": "at 58° to its shortest bond (to O)", "isotope": "139La", "quadrupole_coupling_size_MHz": 32.7, "highest_NQR_line_MHz": 6.37}, "H": {"Vzz_1e21_V_per_m2": 4.08, "asymmetry": 0.02, "isotope": "2H", "quadrupole_coupling_size_MHz": 0.282, "highest_NQR_line_MHz": 0.213}, "S": {"Vzz_1e21_V_per_m2": 1.51, "asymmetry": 0.52, "isotope": "33S", "quadrupole_coupling_size_MHz": 2.54, "highest_NQR_line_MHz": 1.33}, "O1": {"Vzz_1e21_V_per_m2": 13.6, "asymmetry": 0.24, "isotope": "17O", "quadrupole_coupling_size_MHz": 8.42, "highest_NQR_line_MHz": 2.5}, "O2": {"Vzz_1e21_V_per_m2": 13.5, "asymmetry": 0.01, "isotope": "17O", "quadrupole_coupling_size_MHz": 8.34, "highest_NQR_line_MHz": 2.5}, "O3": {"Vzz_1e21_V_per_m2": 11.5, "asymmetry": 0.13, "isotope": "17O", "quadrupole_coupling_size_MHz": 7.1, "highest_NQR_line_MHz": 2.12}, "O4": {"Vzz_1e21_V_per_m2": 13.2, "asymmetry": 0.05, "isotope": "17O", "quadrupole_coupling_size_MHz": 8.17, "highest_NQR_line_MHz": 2.45}, "O5": {"Vzz_1e21_V_per_m2": 13.6, "asymmetry": 0.14, "isotope": "17O", "quadrupole_coupling_size_MHz": 8.4, "highest_NQR_line_MHz": 2.51}}}, "ground_state": {"method": "r²SCAN", "program": "dft", "energy_above_hull_meV_per_atom": 0, "magnetic_order": "none"}, "notes_on_the_results": {"notes": ["Where the asymmetry is near 1, Vzz's sign and axis say little."]}, "run_times": {"this_property": ["r²SCAN single point with electric field gradients (32 atoms, 96 k-points): 17 s on 16 vCPUs (Intel Xeon)."]}}